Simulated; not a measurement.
{"formula": "URh3B", "space_group": "Pm-3m", "property": "phonon-limited electrical resistivity", "method": {"name": "Harmonic phonons and their coupling to each spin's electrons by linear response in PBEsol, without spin–orbit coupling, and then the Boltzmann equation with the spins held in the ground state's order, whose result our own script scales to the converged plasma energies", "program": "dft", "known_error": "It leaves out magnons and disorder of the spins, and in our tests it gave 0.24 to 0.79 times the measured resistivities of seven magnets that are ordered at 300 K, and Fe's current a polarisation of 21%, against 77% measured in a film (arXiv:2412.20531), but no crystal in those tests has f electrons among its bands."}, "notes": ["The mesh of phonons stands for a supercell 13 Å wide.", "The current is shared between the spins by Ziman's formula, as if only phonons scattered, and no collision flipped a spin.", "Magnons and disorder of the spins are left out. They add to the resistivity and mix the two spins' currents, the more so the nearer the ordering temperature is, which isn't calculated here. PBEsol treats the f electrons of U as ordinary band electrons, which is wrong where they are nearly localised. Spin–orbit coupling, which mixes the spins, is left out too, and may matter with U.", "A magnet's phonons are interpolated plainly, with no correction from the mesh for the Fermi surface, which can put λ a fifth or more off.", "These numbers are for spins that are held in order, which can itself make directions differ. If the real crystal orders only below 300 K, or not at all, then at 300 K its current isn't polarised, and any disordered moments may scatter more than the phonons do.", "It's in PBEsol since we don't run r²SCAN's linear response on magnets.", "The remaining notes are on the crystal's structure and ground state.", "A partly filled 5f shell has several states in r²SCAN, and a calculation can end in one that is up to 0.1 eV per atom above the lowest, with another gap and another ranking of the magnetic orders. In our tests, r²SCAN's volumes for metals with moments on uranium ran from 4% too small to 7% too large.", "DFT can miss strong correlation in the 5f bands of uranium, so the real states at the Fermi level may be quite different.", "r²SCAN can give a metal moments that are too large, or that the real one lacks, and can choose the wrong order."], "caution": "Some of these results are doubtful; see the notes after them.", "structure": {"cell": {"a": 4.206}, "sites": [["U", "1a", 0, 0, 0], ["Rh", "3c", 0, 0.5, 0.5], ["B", "1b", 0.5, 0.5, 0.5]], "relaxed_in": "r²SCAN", "starting_structure": "a calculated one from the Materials Project"}, "values": {"resistivity_300K_microohm_cm": 27, "current_weighted_mean_free_path_300K_nm": 37, "currents_spin_polarisation_towards_the_majority_percent": -48, "carriers_by_spin": {"majority": {"plasma_energy_eV": 2.4, "states_at_fermi_level_per_eV_per_atom": 1.03, "electron_phonon_coupling_lambda": 0.53, "transport_electron_phonon_coupling": 0.54}, "minority": {"plasma_energy_eV": 1.5, "states_at_fermi_level_per_eV_per_atom": 0.034, "electron_phonon_coupling_lambda": 0.082, "transport_electron_phonon_coupling": 0.079}}}, "ground_state": {"method": "r²SCAN", "program": "dft", "energy_above_hull_meV_per_atom": 12, "magnetic_order": "ferromagnetic"}, "notes_on_the_results": {"notes": ["The values aren't for the structure given, but for the one to which it relaxes again in PBEsol, where its volume is 2.5% smaller. The moments within its atoms' spheres are 18% below the ground state's, and its net moment is 2.02 μB per formula unit, against the ground state's 2.13.", "Any mean free path isn't scaled to the converged plasma energies, and its convergence wasn't checked. With an eighth of the points on the mesh for the Fermi surface, the resistivity differs by 3%. For any spin that carries much of the current, the full mesh's density of states is within 3% of the converged one. The phonons' own mesh wasn't refined. The phonons were calculated directly at none of the wavevectors that would double the primitive cell, so an instability there could be missed.", "The remaining notes are on the crystal's structure and ground state.", "The ground state's moments on uranium are the spins alone, without the orbital moments that spin–orbit coupling brings. The real moments on uranium, and their order, may be quite different, and in many such metals they vanish."]}, "run_times": {"this_property": ["PBEsol single point, 2 runs (5 atoms, spin-polarised): 5 s (128 k-points) and 7 s (1,372 k-points) on 4 vCPUs (Intel Xeon).", "PBEsol relaxation (5 atoms, 500 k-points, spin-polarised, 5 steps): 19 s on 4 vCPUs (Intel Xeon).", "PBEsol DFPT electron–phonon coupling with its ground state and Boltzmann resistivity (5 atoms, 9×9×9 k-mesh, 3×3×3 q-mesh, 24×24×24 fine k- and q-mesh, spin-polarised): 7.5 min on 60 vCPUs (Intel Xeon).", "Together these used 7.6 vCPU-hours."]}}